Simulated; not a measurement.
{"formula": "LaPuNI2Br", "space_group": "C2/m", "property": "magnetic ground state among collinear orders", "method": {"name": "r²SCAN+rVV10", "program": "dft", "known_error": "On compounds of Ce, Yb and the actinides in our tests, it told rightly whether a magnet has a net moment or is an antiferromagnet in 29 of 41, and gave moments to 30 of 43 that have no magnetic order."}, "notes": ["The moments are spins alone, and a site's is that within a sphere whose radius is about 0.4 of its atom's shortest bond.", "The values with spin–orbit coupling rest on a further run, with no atom moved and the spins started along c. All the others leave it out. A small change in an actinide's spin doesn't show that the coupling matters little.", "A partly filled 5f shell has several states in r²SCAN, and a calculation can end in one that is up to 0.1 eV per atom above the lowest, with another gap and another ranking of the magnetic orders.", "The moments on plutonium are the spins alone, without the orbital moment, which opposes the spin and is usually as large or larger. The real moments on plutonium, and their order, may be quite different, or they may vanish. With five 5f electrons plutonium's real moment is about 1 μB at most, and with six it is zero, so a larger spin here doesn't mean a larger real moment.", "r²SCAN puts the filled 5f levels of plutonium too high and the empty ones too low, so the real gap may be much wider than r²SCAN's, as it was by 1.5 to 2 eV in our tests of three dioxides.", "With spin–orbit coupling a gap in r²SCAN+rVV10 is usually too narrow, so it needn't be nearer the real one than the gap without."], "caution": "Some of these results are doubtful; see the notes after them.", "structure": {"cell": {"a": 17.609, "b": 4.137, "c": 11.541, "beta": 119.25}, "sites": [["La", "4i", 0.1282, 0, 0.2766], ["Pu", "4i", 0.4196, 0, 0.043], ["N", "4i", 0.4337, 0, 0.8577], ["I", "4i", 0.0601, 0, 0.7336], ["I", "4i", 0.3432, 0, 0.4781], ["Br", "4i", 0.2154, 0, 0.1047]], "relaxed_in": "r²SCAN+rVV10", "starting_structure": "a calculated one from the Open Quantum Materials Database"}, "values": {"magnetic_order": "antiferromagnetic", "kind_of_order_is_decided_in_this_method": true, "net_moment_μB_per_formula_unit": 0.0, "site_moments_μB": {"Pu": [4.18, -4.18]}, "with_spin_orbit": {"sizes_of_spin_moments_μB": {"Pu": 4.0}}, "without_it_on_the_same_k_points": {"sizes_of_spin_moments_μB": {"Pu": 4.18}}, "list_of_orders": [{"order": "the ground state's order (spins opposed in all of the Pu–Pu pairs at 3.43 Å, none at 4.14 Å, none at 5.92 Å and all at 9.49 Å)", "energy_meV_per_magnetic_atom": -10.6}, {"order": "spins opposed in all of the Pu–Pu pairs at 3.43 Å, none at 4.14 Å, none at 5.92 Å and none at 9.49 Å", "energy_meV_per_magnetic_atom": -10.5}, {"order": "spins opposed in all of the Pu–Pu pairs at 3.43 Å, none at 4.14 Å, all at 5.92 Å and all at 9.49 Å", "energy_meV_per_magnetic_atom": -10.3}, {"order": "spins opposed in all of the Pu–Pu pairs at 3.43 Å, none at 4.14 Å, all at 5.92 Å and none at 9.49 Å", "energy_meV_per_magnetic_atom": -10.1}, {"order": "parallel spins", "energy_meV_per_magnetic_atom": 0}]}, "ground_state": {"method": "r²SCAN+rVV10", "program": "dft", "energy_above_hull_meV_per_atom": null}, "notes_on_the_results": {"notes": ["By their coarse meshes of k-points, the list's energies can be several meV off.", "Spins are opposed in all of the Pu–Pu pairs at 3.43 Å and in none at 4.14 Å. The spins form (1 0 −1) layers 2.9 Å apart, two up and two down.", "This is the lowest state found from 17 collinear starts. The list's distances and energies, per Pu, are from rougher runs with fewer k-points, on the structure relaxed from parallel spins. With the two compared states relaxed and with the full k-points, this state lies 10.7 meV per Pu below parallel spins. The list leaves out further states, from −3.7 up.", "The ground state's band edges weren't searched for again with spin–orbit coupling, so its gap with that may be too wide.", "A run with spin–orbit coupling can settle in several states, so it was started both afresh and from the saved density of a run without the coupling. The two ended 4 meV per Pu atom apart, which is too close to rank. The values with the coupling are those of the fresh start, and the start from the density had a gap of 0.48 eV. These starts can't rule out a still lower state. Each run that read the density was on the DFT code, and its time includes a repeat of the run that saved it."]}}